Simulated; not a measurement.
{"formula": "Co3Ir2", "space_group": "P2/c", "property": "magnetic ground state among collinear orders", "method": {"name": "r²SCAN", "program": "dft", "known_error": "On metals of V to Ni other than oxides and halides in our tests, it told rightly whether a magnet has a net moment or is an antiferromagnet in 82 of 96, made strong magnets' net moments 14% too large on average, and gave moments to 13 of 22 that have no magnetic order. Its competing phases and elements may have used any of our builds. Put on one zero, their energies agreed within 0.13 meV per atom in nine of ten, but about one magnetic run in fifty ended in another state."}, "notes": ["The moments are spins alone, and a site's is that within a sphere whose radius is about 0.4 of its atom's shortest bond.", "A label such as Co1 counts that element's sites, in the structure's order.", "The values with spin–orbit coupling rest on a further run, with no atom moved and the spins started along c. All the others leave it out.", "Moments that are too large can reverse the polarisation's sign, as they do in iron.", "r²SCAN puts the magnetic metals Cr, Fe and Co too low in energy beside many of their compounds, so one that has been made can seem unstable, most of all where that element is among its competing phases.", "In our tests r²SCAN made most magnetic metals' net moments too large, a few by over half. A weak moment can be several times too large, and even a large one may not be real."], "caution": "Some of these results are doubtful; see the notes after them.", "values": {"magnetic_order": "ferromagnetic", "kind_of_order_is_decided_in_this_method": true, "net_moment_μB_per_formula_unit": 6.56, "magnetisation_T": 1.22, "site_moments_μB": {"Co1": 2.03, "Co2": 2.0, "Co3": 2.06, "Co4": 2.04, "Ir1": 0.4, "Ir2": 0.41}, "spin_polarisation_at_fermi_level_percent": -25, "with_spin_orbit": {"sizes_of_spin_moments_μB": {"Co": 2.03, "Ir": 0.38}, "net_spin_moment_μB_per_formula_unit": 6.46}, "without_it_on_the_same_k_points": {"sizes_of_spin_moments_μB": {"Co": 2.04, "Ir": 0.41}, "net_spin_moment_μB_per_formula_unit": 6.56}, "list_of_orders": [{"order": "parallel spins", "energy_meV_per_magnetic_atom": 0}, {"order": "spins opposed in none of the Co3–Co3 pairs at 2.34 Å, none of the Co4–Co4 pairs at 2.45 Å, none of the Co1–Co3 pairs at 2.48 Å, none of the Co2–Co4 pairs at 2.51 Å and all of the Co3–Co4 pairs at 4.32 Å", "energy_meV_per_magnetic_atom": 22}, {"order": "spins opposed in none of the Co3–Co3 pairs at 2.34 Å, none of the Co4–Co4 pairs at 2.45 Å, none of the Co1–Co3 pairs at 2.48 Å, all of the Co2–Co4 pairs at 2.51 Å and none of the Co3–Co4 pairs at 4.32 Å", "energy_meV_per_magnetic_atom": 83}, {"order": "spins opposed in all of the Co3–Co3 pairs at 2.34 Å, none of the Co4–Co4 pairs at 2.45 Å, none of the Co1–Co3 pairs at 2.48 Å, none of the Co2–Co4 pairs at 2.51 Å and none of the Co3–Co4 pairs at 4.32 Å", "energy_meV_per_magnetic_atom": 127}]}, "structure": {"cell": {"a": 11.41, "b": 4.479, "c": 4.933, "beta": 96.78}, "sites": [["Co", "2e", 0, 0.0824, 0.25], ["Co", "2f", 0.5, 0.589, 0.25], ["Co", "4g", 0.0856, 0.4083, 0.9189], ["Co", "4g", 0.409, 0.086, 0.3668], ["Ir", "4g", 0.1962, 0.0958, 0.5763], ["Ir", "4g", 0.3099, 0.4073, 0.9742]], "relaxed_in": "r²SCAN", "starting_structure": "a calculated one from the Alexandria database"}, "ground_state": {"method": "r²SCAN", "program": "dft", "energy_above_hull_meV_per_atom": 72}, "notes_on_the_results": {"notes": ["By their coarse meshes of k-points, the list's energies can be several meV off.", "The polarisation is averaged over about 0.1 eV, and is negative since it favours the minority spin.", "This is the lowest state found from 38 collinear starts. The list's distances and energies, per Co, are from rougher runs with fewer k-points, on the structure relaxed from parallel spins. With the two compared states relaxed and with the full k-points, the best other state lies 19.1 meV per Co higher. The list leaves out further states, from +102 up."]}}